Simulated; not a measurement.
{"formula": "PtZn2In", "space_group": "P6_3/mmc", "property": "relaxed structure and formation energy", "method": {"name": "r²SCAN", "program": "our DFT code", "known_error": "On alloys and other crystals with few anions or none in our tests, it missed measured formation enthalpies by 0.05 eV per atom and volumes by 1.5% on average. Its competing phases and elements may have used any of our builds. Put on one zero, their energies agreed within 0.13 meV per atom in nine of ten, but about one magnetic run in fifty ended in another state."}, "notes": ["A learned potential took the relaxation's first steps, and DFT finished it. No distortion of lower symmetry was looked for, except any that an order of spins or orbitals brings, so the crystal may be unstable against one.", "The values with spin–orbit coupling rest on a further run, with no atom moved. All the others leave it out. In our tests on six compounds, our DFT code and VASP differed by 0.01 eV per atom on average in the coupling's effect on the formation energy.", "The hull is built from a list of measured and predicted phases of these elements, in the same method. Most of those were relaxed by a learned potential and then loosely by DFT, which in a few left the potential's cell as it was.", "In our tests the cohesive energies of 22 transition metals missed by 0.4 eV per atom on average, and a compound carries its elements' errors in proportion.", "The states at the Fermi level are averaged over about 0.1 eV.", "The formation energy is relative to fcc Pt, hcp Zn and tetragonal In.", "Our list of phases has no other structure of this formula, so none was compared."], "structure": {"cell": {"a": 4.524, "c": 7.87}, "sites": [["Pt", "2c", "1/3", "2/3", 0.25], ["Zn", "4f", "1/3", "2/3", 0.5761], ["In", "2b", 0, 0, 0.25]], "relaxed_in": "r²SCAN", "before_relaxation": {"source": "a calculated one from the Alexandria database", "space_group": "P6_3/mmc", "cell": {"a": 4.56, "c": 8.014}, "sites": [["Pt", "2c", "1/3", "2/3", 0.25], ["Zn", "4f", "1/3", "2/3", 0.5739], ["In", "2b", 0, 0, 0.25]]}}, "values": {"formation_energy_eV_per_atom": -0.332, "energy_above_hull_meV_per_atom": 127, "cohesive_energy_eV_per_atom": 3.09, "band_gap_eV": 0.0, "states_at_fermi_level_per_eV_per_atom": 0.23, "unenhanced_sommerfeld_coefficient_mJ_per_K2_per_mol_of_atoms": 0.54, "density_g_per_cm3": 10.49, "volume_Å3_per_atom": 17.44, "magnetic_order": "none", "formation_energy_with_spin_orbit_eV_per_atom": -0.319, "band_gap_with_spin_orbit_eV": 0.0, "states_at_fermi_level_with_spin_orbit_per_eV_per_atom": 0.23, "dimensions_of_bonding": 3, "is_polar": false, "nearest_neighbours_Å": {"Pt–Zn": 2.57, "Pt–In": 2.61}, "neighbours": {"Pt": "8 Zn (2 at 2.57 and 6 at 2.95 Å) and 3 In at 2.61 Å", "Zn": "4 Pt (1 at 2.57 and 3 at 2.95 Å), 4 Zn (1 at 2.74 and 3 at 2.87 Å) and 3 In at 2.95 Å", "In": "3 Pt at 2.61 Å and 6 Zn at 2.95 Å"}, "shortest_distances_of_other_pairs_Å": {"In–In": 3.94}, "lowest_mixture_of_other_formulas": [{"formula": "PtIn2", "space_group": "Fm-3m", "share_of_atoms": 0.375, "formation_energy_eV_per_atom": -0.608, "structure_is_from": "the Materials Project"}, {"formula": "Pt2Zn11", "space_group": "I-43m", "share_of_atoms": 0.325, "formation_energy_eV_per_atom": -0.306, "structure_is_by_analogy": true}, {"formula": "PtZn3", "space_group": "I4/mmm", "share_of_atoms": 0.3, "formation_energy_eV_per_atom": -0.441, "structure_is_from": "the Materials Project"}], "energy_above_that_mixture_meV_per_atom": 127}, "notes_on_the_results": {"notes": ["No lower state came from starting with parallel spins."]}, "run_times": {"relaxation_and_ground_state": ["The learned potential PET-MAD, first guess at the structure, which DFT may not use (8 atoms): 18 s on 4 vCPUs (AMD EPYC).", "Our DFT code, r²SCAN single point, 5 runs (8 atoms): from 8 s (320 k-points, light settings) to 15 s (847 k-points) on 4 vCPUs (Intel Xeon), summing to 58 s.", "Our DFT code, r²SCAN relaxation (8 atoms, 320 k-points, 6 steps): 17 s on 4 vCPUs (Intel Xeon).", "Our DFT code, r²SCAN relaxation (8 atoms, 847 k-points, 6 steps): 16 s on 16 vCPUs (Intel Xeon).", "Our DFT code, r²SCAN single point with band energies (8 atoms, 405 k-points, bands at 155 k-points): 34 s on 4 vCPUs (Intel Xeon).", "Our DFT code, r²SCAN single point with density of states (8 atoms, 196 k-points, 1,568-point k-mesh for the density of states): 16 s on 4 vCPUs (Intel Xeon).", "Our DFT code, r²SCAN+SOC single point with density of states (8 atoms, 196 k-points, 1,568-point k-mesh for the density of states): 12 s on 16 vCPUs (AMD EPYC).", "Together these used 17 vCPU-minutes."]}}